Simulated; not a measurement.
{"formula": "MgGeTeO6", "space_group": "P-31c", "property": "point defect", "of": {"defect": "Tb on Mg's site"}, "method": {"name": "r²SCAN supercell at one k-point, searched from several starting structures in PBEsol, corrected for its size, and set against HSE06's band edges, with the 4f electrons of Tb held in the core, as many as Tb³⁺ has", "program": "VASP 6.6.1, with our DFT code for the band edges and the permittivity, and pydefect 0.10.1 for the correction", "known_error": "This sort of defect wasn't checked systematically, but donors' levels deeper than 0.1 eV were 0.4 eV from measured ones on average, and anion vacancies' 0.6 eV; any level at which the 4f shell of Tb gains or loses an electron is missing, and so is any charge that needs one; formation energies were 0.5 eV off for Schottky and Frenkel pairs, nearly all in halides, and a like calculation of neutral oxygen vacancies was 0.8 eV off."}, "notes": ["Charges from +1 to −1 were calculated, in a supercell of 72 atoms whose images lie 9.9 Å apart. There, at one mean-value k-point, away from Γ, VASP relaxed ten defect structures with PBEsol, and then, with r²SCAN, the best at each charge that the defect held. A relaxation stops, often at its first step in the second functional, once it is predicted to gain under 4 meV more in the first or 8 meV in the second, and that gain is counted. One that runs out of steps may have up to 50 meV left. The size correction (after Kumagai and Oba) uses a static permittivity of 7.8 to 10.6 by axis.", "The remaining notes are on the crystal's structure and ground state.", "The gap in r²SCAN is typically 20 to 30% too narrow, by our tests."], "caution": "Some of these results are doubtful; see the notes after them.", "structure": {"cell": {"a": 4.969, "c": 9.096}, "sites": [["Mg", "2b", 0, 0, 0], ["Ge", "2c", "1/3", "2/3", 0.25], ["Te", "2d", "2/3", "1/3", 0.25], ["O", "12i", 0.0045, 0.359, 0.1354]], "relaxed_in": "r²SCAN", "starting_structure": "a calculated one from the Alexandria database"}, "values": {"host_band_gap_eV": 4.73, "stable_charges": [1, 0], "further_charges_may_be_stable": true, "transition_levels": [{"charges": "+1/0", "above_valence_band_eV": null, "below_conduction_band_eV": null}], "formation_energy_with_fermi_level_at_valence_band_top_eV": {"+1": -2.21, "0": null, "-1": 7.16}, "formation_energy_with_fermi_level_in_mid_gap_eV": 0.16, "growth_for_these_energies": {"chemical_potentials_from_elements_at_0_K_eV": {"Tb": -8.93, "Mg": -5.34}, "in_equilibrium_with": ["solid GeO₂ from the Materials Project", "solid Mg₃TeO₆ from the Materials Project", "solid Mg₂Te₃O₈ from the Materials Project", "solid Tb₂TeO₆ (structure by analogy)"]}, "unpaired_electrons_outside_4f_shells": {"+1": 0, "0": 1}}, "ground_state": {"method": "r²SCAN", "program": "our DFT code", "energy_above_hull_meV_per_atom": 0, "magnetic_order": "none"}, "notes_on_the_results": {"notes": ["Aligned by the mean electrostatic potential, HSE06's valence-band top lies 0.92 eV below r²SCAN's, and its conduction-band bottom 0.32 eV above r²SCAN's, whose gap is 3.49 eV with the supercell's settings. These values leave out spin–orbit coupling, which hardly changes the ground state's gap. Unless it is said below, a deep level stays put while those edges move, so its depth changes by that edge's shift.", "It isn't known whether the defect can turn negative.", "At a charge of +1, it has 6 O at 2.24 Å, where Mg had 6 O at 2.16 Å. At a charge of 0 the defect has the localised electron. 27% of its orbital is on one Te, with 64% in all on six O nearby. The Te's 6 bonds to O, of 1.92 Å, lengthen by 0.11 Å.", "By these energies the crystal can't form from O₂ at 1000 K and 1 bar (−1.10 eV for O), so the growth that needs the least of that gas is taken, whether or not it is the best. The competing phases have Tb only as trivalent, so a real phase with another valence could raise the defect's least cost.", "The following capture's numbers are only for information, and aren't settled, since the energy of one of its two charges isn't. At a charge of 0 the defect can capture a hole from the valence-band top, which frees 4.11 eV. The atoms then move, by 1.5 amu^½ Å in mass-weighted distance, and give 1.40 eV to phonons, so the emission peaks at 2.71 eV. Of that relaxation, 0.35 eV is the correction for the cell's size, mostly for the ions' polarisation beyond it. The motion and its forces are only those within the cell. By the forces that set off that motion, the phonons' mean energy is 74 meV, and so the Huang–Rhys factor is 19. That makes the band 0.76 eV wide at half its height in the cold, and 0.80 eV at 300 K. The two states' parabolas cross 1.3 eV up, which is the classical barrier to capture without light. Any error in HSE06's gap passes into these energies.", "The 4f electrons of Tb are held in the core, so any band edge, level or trapping that they would bring is left out. At a charge of −1 the extra electrons spread widely from each of the search's usual starting structures that settled in PBEsol, whose conduction band lies too low. So three distorted starting structures were relaxed again at a k-point where that band lies 0.46 eV higher. The lowest structure that kept those electrons localised was relaxed in r²SCAN at the usual k-point, and kept them there too.", "At a charge of 0 the electron is loosely trapped. In our tests such ones came out up to 1.1 eV deeper than in HSE06, so that charge's energy and levels aren't settled.", "These numbers aren't settled, and are only for information. With the Fermi level at the valence-band top, the formation energy came out at 1.90 eV at a charge of 0. A localised carrier's energy is from an orbital of the distorted cell without it, and moves with its band edge from r²SCAN to HSE06. Counted from the valence-band top, the runs put the level (+1/0) at 4.11 eV.", "With the Fermi level less than 2.21 eV above the valence-band top its energy is below zero, so it would form until it had pushed the Fermi level back.", "Only the nearest neighbours are listed, so longer bonds may be left out. HSE06 often makes so wide a gap too narrow, by a few tenths of an eV or, in the widest, by over 2 eV, so levels may lie further from one edge or both than is given, and one just inside the true gap may be missed. The edges' error also passes into the formation energies of charged states, and of those with a shallow or localised carrier."]}, "run_times": {"this_property": ["Our DFT code, r²SCAN single point (18 atoms, 75 k-points): 8 s on 4 vCPUs (Intel Xeon Platinum 8488C).", "Our DFT code, HSE06 single point with band energies (18 atoms, 32 k-points, bands at 3 k-points): 45 s on 16 vCPUs (Intel Xeon Platinum 8488C).", "Our DFT code, r²SCAN single point with band energies (18 atoms, 144 k-points, bands at 4 k-points): 15 s on 4 vCPUs (Intel Xeon 6975P-C).", "Our DFT code, r²SCAN DFPT Γ-point phonons, permittivity and Born charges with their ground state (18 atoms, 75 k-points, further k-points of its own for the field's response): 29 s on 16 vCPUs (AMD EPYC).", "pydefect, finite-size charge corrections, 13 runs: 2 s each on 4 vCPUs (Intel Xeon), summing to 26 s.", "Its runs, timed or not, include those on the perfect crystal, and any on an element, but not those behind its hull of competing phases."]}}